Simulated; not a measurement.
{"title": "Cl₂ breaking the Si–Ge dimer bond of (*Ge)(*GeH)(*Si)SiH, on Si₀.₅Ge₀.₅(100)-(2×1), with one H on each dimer atom, at site 2", "sort": "cleavage of a dimer bond", "process": "chemical etching, by neutral molecules or atoms in a vacuum, with no ions, light or solvent", "equation": "(*Ge)(*GeH)(*Si)SiH + Cl₂(g) → (*Ge)(*Si)SiHCl + *GeHCl", "notation": "A star marks an atom that is bound to the rest of the solid, a dot a dangling bond, and (g) one molecule or atom in the gas.", "surface": "Si₀.₅Ge₀.₅(100)-(2×1), with one H on each dimer atom.", "molecules": ["Cl₂, chlorine"], "series": [{"series": "A molecule breaks one of a surface atom's bonds (the proton's relay: none; the surface: Si₀.₅Ge₀.₅(100)-(2×1), with one H on each dimer atom; the site: 2; the bond: to *GeH (a dimer bond); the atom's end groups: H; the atom's bonds to the solid: 3)", "what_changes": "the etchant", "here": "Cl₂"}, {"series": "A molecule breaks one of a surface atom's bonds (the etchant: Cl₂; the proton's relay: none; the surface: Si₀.₅Ge₀.₅(100)-(2×1), with one H on each dimer atom; the site: 2; the atom's end groups: H; the atom's bonds to the solid: 3; the kind of bond: one to the solid)", "what_changes": "the bond", "here": "to *GeH (a dimer bond)"}, {"series": "A molecule breaks one of a surface atom's bonds (the etchant: Cl₂; the proton's relay: none; the atom's end groups: H; the atom's bonds to the solid: 3; the kind of bond: one to the solid)", "what_changes": "the surface and its site, and where an atom has unlike bonds the one that breaks", "here": "Si₀.₅Ge₀.₅(100)-(2×1), with one H on each dimer atom; site 2; (*Ge)(*GeH)(*Si)SiH; bond to *GeH (a dimer bond)"}], "method": {"slab": "The slab was cut from the bulk crystal, with 7 atomic layers and an H-capped back. The lowest 2 layers and their H are held. For this record DFT relaxed all but the 32 held atoms of the slab's 80 (Ge₂₈Si₂₈H₂₄), in a periodic cell of 11.07 by 11.07 Å at 90° (1.22 nm²) that is 27.5 Å high.", "dft": "Plane-wave PAW DFT, with a cutoff of 510 eV (around which the plane waves fade out), a 2×2 mesh of k-points shifted from Γ by 0.5 and 0.5 of a step, Gaussian smearing of 0.01 eV and a dipole correction. Each gas is one molecule in a box, at the same cutoff. Structures were converged on r²SCAN+rVV10's own forces, to 0.03 eV/Å unless a doubt says otherwise, by our optimiser, in which a learned potential only chooses the next point. Each energy is then a single point with a search for lower electronic states, magnetic ones included. The values in HSE06-D3(BJ), rev-vdW-DF2 and RPBE are such single points on r²SCAN+rVV10's structures, and not those methods' own minima or saddles. RPBE has no dispersion term, so can put a state that dispersion binds, as it does a large adsorbed molecule, far too high.", "search": "Paths were searched with the potential PET-MAD (PET-MAD-S 1.6, learned from r²SCAN without spin), with D3(BJ) added. From 1 choice of reacting atoms it relaxed 104 poses with the bonds half made, tried to climb from 11 of them to saddles, and drove the bonds from 10 other starts, and found 16 paths, repeats included. 3 of the lowest paths were then tried in DFT. The record gives one that runs downhill from the gas if there is one, and otherwise the lowest, preferring those without side reactions. Each saddle has a negative curvature in DFT, and was followed down on both sides. A lower path, or another reaction altogether, may exist. Any barrier between the gas and the path's start wasn't searched for in DFT. Beside those counts, a second search from 31 new starts, with another learned potential, offered DFT no further path. Paths that begin after some other reaction were refused. That was so for 1 of the first search's tries, so another reaction may come first. The lowest product was also sought by a second search, from new starts. DFT also relaxed an adsorbed form that an earlier search had met on this surface, for this step or another. That gave the adsorbed complex.", "clusters": "A value “on a cluster” is the slab's in HSE06-D3(BJ), plus the named method's less HSE06-D3(BJ)'s on H14Cl2Ge5Si4, which is cut from each structure around the reacting atoms, with H on its 12 cut bonds. A gas is its own cluster. Those runs are the DFT code's, all-electron and scalar-relativistic, with the functionals in x2c-TZVPPall with added diffuse functions, and with no counterpoise correction. Whatever the cluster leaves out, such as most of a molecule's binding by dispersion, stays the hybrid's. As a test of the cut, the change from r²SCAN+rVV10 to HSE06-D3(BJ) in the barrier differs by 0.05 eV between cluster and slab, or 16% of that value. The lowest product has a cluster of its own, around its reacting atoms and any other changed bonds, which is cut from the surface before the step too. No test of that cut is given.", "zero_point_terms": "They are harmonic, from the vibrations of 10 atoms at and around the reacting bonds, with all the others held.", "warnings": "The optimiser's points go through the program's interface for dynamics, which can warn of a trajectory's energy whenever the search jumps to an unrelated structure. A real change of electronic state at a given structure shows against its single point, and is then listed as a doubt."}, "known_errors": ["Where 17 saddles from the same search were set against experiments, mostly for small molecules on silicon and metals, r²SCAN+rVV10's energy from the gas was off by 0.38 eV on average (70% of their mean size), and too low in 16. Against seven measured activation energies of eliminations from silanes, halodisilanes and germanes in the gas, r²SCAN+rVV10 with zero-point terms was off by 0.18 eV on average (8%), and missed our mark on the changes between like reactions (0.28 eV off, or about 100% of their mean size). On those molecules ωB97M-V (7%) and CCSD(T) (5%) met our marks. The highest step of one atom's removal didn't predict the measured activation energies of eight whole etches of Si and SiO₂, and missed our mark. Three of those, all by halogens or their atoms, had a stage for which no path to a stable product was found, and the other five were off by 0.8 eV on average (about 80%).", "In a random 44 steps with a whole barrier, a harder search from another seed moved that by a mean 0.04 eV (3%), and lowered no highest saddle by over 0.05 eV, but in two it found only a barrier 0.3 or 0.5 eV (5 or 48%) higher. Of eight with a partial or stray path, it lowered one by 1.05 eV (75% of those barriers' mean). Of 11 with no barrier, it gave a saddle in one. ", "Energies are electronic ones, extrapolated to no smearing, with no zero-point, thermal or entropy terms and no spin–orbit coupling. They hold for this slab and coverage, and the slab's size wasn't varied for this case."], "doubts": ["In this step both of the molecule's halves form new bonds. A step in which one atom is taken and the rest escapes as a radical wasn't searched, and may be easier.", "The alloy is one random arrangement, with each layer half Ge and every dimer Si–Ge, whereas Ge gathers at a real face."], "reacting_bonds": {"mechanism_searched": "The reacting Si atom gains Cl, and the Ge atom from which it parts gains Cl.", "site_and_mechanism": "directly", "bonds_to_form": ["Si49–Cl81", "Ge52–Cl82"], "bonds_to_break": ["Cl81–Cl82", "Si49–Ge52"]}, "outcome": "One saddle was found on the path.", "values": [{"quantity": "barrier", "definition": "The energy of the saddle less that of the adsorbed complex. The path itself starts 0.05 eV above the latter, and no barrier between those two was calculated.", "eV": {"r²SCAN+rVV10": 0.34, "HSE06-D3(BJ)": 0.53, "rev-vdW-DF2": 0.26, "RPBE": 0.36, "ωB97M-V on a cluster": 0.76}, "agreement": "The slab's 3 methods with dispersion span 0.27 eV, or 79% of r²SCAN+rVV10's value.", "zero_point_term_to_add_eV": {"r²SCAN+rVV10": 0.01}}, {"quantity": "saddle's energy from the gas", "definition": "The energy of the saddle less that of the reactants apart. It's negative where the saddle lies below the gas's level.", "eV": {"r²SCAN+rVV10": 0.03, "HSE06-D3(BJ)": 0.23, "rev-vdW-DF2": -0.08, "RPBE": 0.43, "ωB97M-V on a cluster": 0.61}, "agreement": "The slab's 3 methods with dispersion disagree on the sign, and span 0.31 eV.", "zero_point_term_to_add_eV": {"r²SCAN+rVV10": 0.0}}, {"quantity": "reverse barrier", "definition": "The energy of the saddle less that of the path's end.", "eV": {"r²SCAN+rVV10": 3.31, "HSE06-D3(BJ)": 3.5, "rev-vdW-DF2": 2.95, "RPBE": 2.84, "ωB97M-V on a cluster": 3.97}, "agreement": "The slab's 3 methods with dispersion span 0.55 eV, or 17% of r²SCAN+rVV10's value.", "zero_point_term_to_add_eV": {"r²SCAN+rVV10": -0.05}}, {"quantity": "largest rise", "definition": "Each method's own largest rise from one state to a later one, between the reactants and the products, among the states that it calculated. In r²SCAN+rVV10 it's from the adsorbed complex to the saddle.", "eV": {"r²SCAN+rVV10": 0.34, "HSE06-D3(BJ)": 0.53, "rev-vdW-DF2": 0.26, "RPBE": 0.43, "ωB97M-V on a cluster": 0.76}, "agreement": "The slab's 3 methods with dispersion span 0.27 eV, or 79% of r²SCAN+rVV10's value.", "zero_point_term_to_add_eV": {"r²SCAN+rVV10": 0.01}}, {"quantity": "adsorption energy", "definition": "The energy of the adsorbed complex less that of the reactants apart. It's negative where the gas binds, before it reacts. Only places near the reacting sites were searched.", "eV": {"r²SCAN+rVV10": -0.3, "HSE06-D3(BJ)": -0.3, "rev-vdW-DF2": -0.33, "RPBE": 0.07, "ωB97M-V on a cluster": -0.15}, "agreement": "The slab's 3 methods with dispersion agree on the sign, and span 0.03 eV, or 10% of r²SCAN+rVV10's value. RPBE, without dispersion, has the opposite sign to r²SCAN+rVV10.", "zero_point_term_to_add_eV": {"r²SCAN+rVV10": 0.0}}, {"quantity": "reaction energy", "definition": "The energy of the path's end less that of the reactants apart. It's negative where the step releases energy. The product is the minimum in which this path ends, and may not be the lowest.", "eV": {"r²SCAN+rVV10": -3.28, "HSE06-D3(BJ)": -3.27, "rev-vdW-DF2": -3.03, "RPBE": -2.41, "ωB97M-V on a cluster": -3.36}, "agreement": "The slab's 3 methods with dispersion agree on the sign, and span 0.25 eV, or 8% of r²SCAN+rVV10's value. RPBE, without dispersion, has the same sign as r²SCAN+rVV10.", "zero_point_term_to_add_eV": {"r²SCAN+rVV10": 0.05}}, {"quantity": "reaction energy to the lowest product found", "definition": "The same equation's energy, to the lowest product found, which was built from another form of it by exchanging the places of unlike groups on one or two atoms, and relaxed by DFT. No path to that product was calculated. This case's series take this value. Its route or site: directly. In it Si49 is bonded to H73, Cl81, Si42 and Ge41; Ge52 is bonded to H76, Cl82, Ge44 and Ge45; Cl81 is bonded to Si49; Cl82 is bonded to Ge52.", "eV": {"r²SCAN+rVV10": -3.45, "HSE06-D3(BJ)": -3.46, "rev-vdW-DF2": -3.2, "RPBE": -2.61, "ωB97M-V on a cluster": -3.52}, "agreement": "The slab's 3 methods with dispersion agree on the sign, and span 0.26 eV, or 8% of r²SCAN+rVV10's value. RPBE, without dispersion, has the same sign as r²SCAN+rVV10."}], "rate_constants": {"about": "log₁₀ of rates in s⁻¹ over one saddle at one site, by harmonic transition-state theory. Each takes its method's energies, and r²SCAN+rVV10's quantum vibrations of the atoms that the zero-point terms cover, with those under 50 cm⁻¹ raised to that. The spread is that of the methods with dispersion. It isn't the whole error, since tunnelling, other paths, anharmonic motion and the other atoms' entropy are left out. None is given where a barrier is too low for the theory, or from a molecule that the method binds by under 3kT. They haven't been checked against measurements, and aren't rates of growth or etching.", "tables": [{"of": "From the gas over the saddle. It's for a free site and an ideal gas at 1 Torr, and holds while adsorbed molecules mostly desorb again. None is given where they would mostly fill the site.", "rates": [{"celsius": 25, "log10_per_second": {"r²SCAN+rVV10": 1.6, "HSE06-D3(BJ)": -1.7, "rev-vdW-DF2": 3.5, "RPBE": -5.1, "ωB97M-V on a cluster": -8.2}, "spread_in_decades": 11.7}, {"celsius": 250, "log10_per_second": {"r²SCAN+rVV10": 2.2, "HSE06-D3(BJ)": 0.3, "rev-vdW-DF2": 3.3, "RPBE": -1.6, "ωB97M-V on a cluster": -3.4}, "spread_in_decades": 6.7}, {"celsius": 600, "log10_per_second": {"r²SCAN+rVV10": 2.7, "HSE06-D3(BJ)": 1.5, "rev-vdW-DF2": 3.3, "RPBE": 0.4, "ωB97M-V on a cluster": -0.7}, "spread_in_decades": 4.0}]}, {"of": "From the adsorbed complex over the saddle. The molecule can desorb instead, so this doesn't rank gases by how readily they react.", "rates": [{"celsius": 25, "log10_per_second": {"r²SCAN+rVV10": 6.5, "HSE06-D3(BJ)": 3.2, "rev-vdW-DF2": 7.9, "RPBE": null, "ωB97M-V on a cluster": -0.7}, "spread_in_decades": 8.6}, {"celsius": 250, "log10_per_second": {"r²SCAN+rVV10": 9.1, "HSE06-D3(BJ)": 7.2, "rev-vdW-DF2": 9.9, "RPBE": null, "ωB97M-V on a cluster": 5.0}, "spread_in_decades": 4.9}, {"celsius": 600, "log10_per_second": {"r²SCAN+rVV10": 10.5, "HSE06-D3(BJ)": 9.3, "rev-vdW-DF2": 10.9, "RPBE": null, "ωB97M-V on a cluster": null}}]}, {"of": "Backwards from the path's end over the saddle.", "rates": [{"celsius": 25, "log10_per_second": {"r²SCAN+rVV10": -42.6, "HSE06-D3(BJ)": -45.8, "rev-vdW-DF2": -36.5, "RPBE": -34.5, "ωB97M-V on a cluster": -53.7}, "spread_in_decades": 17.2}, {"celsius": 250, "log10_per_second": {"r²SCAN+rVV10": -18.6, "HSE06-D3(BJ)": -20.5, "rev-vdW-DF2": -15.2, "RPBE": -14.1, "ωB97M-V on a cluster": -25.0}, "spread_in_decades": 9.8}, {"celsius": 600, "log10_per_second": {"r²SCAN+rVV10": -5.9, "HSE06-D3(BJ)": -7.0, "rev-vdW-DF2": -3.9, "RPBE": -3.2, "ωB97M-V on a cluster": -9.7}, "spread_in_decades": 5.8}]}]}, "states": {"about": "All of these are r²SCAN+rVV10's, unless a key names another method. An atom's number is its place in the cell, and a bonded neighbour is any atom within about 1.3 times the sum of the covalent radii, which at a saddle can be a mere contact. Energies count from the surface before the step, with any arriving gas far away. An imaginary wavenumber is from DFT's curvature along a direction that the optimiser's model gave, so its size is a lower limit. Stiff vibrations are the harmonic ones above 1300 cm⁻¹, of the atoms around the reacting bonds alone. Bader's charges are left out where their basins were doubtful, and on a slab with covalent bonds between like atoms, where their signs can mislead. Löwdin's are on another scale, and are too positive by the electrons that their orbitals miss, as their mean shows. A slab's gap and edges are those of the whole thin slab at its k-points, surface states and underside included, so they aren't the material's own. Those points omit Γ, so they can overstate even the slab's gap, and serve only to compare states. Where a molecule has no bound empty level, its LUMO is a state of its box. The dipole is the whole cell's, and is positive where its positive end is on top.", "in_order": [{"state": "the surface before the step", "is": "a minimum", "lengths_Å": {"Si49–Ge52": 2.45}, "stiff_vibrations_per_cm": [2054, 2159], "bonded_neighbours_Å": {"Si49": "H73 1.49, Si42 2.36, Ge41 2.40, Ge52 2.45", "Ge52": "H76 1.54, Ge44 2.44, Ge45 2.45, Si49 2.45"}, "loewdin_charges_e": {"Si49": 0.2, "Ge52": 0.08, "mean of all atoms": 0.03}, "gap_eV": {"r²SCAN+rVV10": 1.68, "HSE06-D3(BJ)": 2.07}, "band_edges_from_the_vacuum_eV": {"r²SCAN+rVV10": {"highest_filled": -5.06, "lowest_empty": -3.38}, "HSE06-D3(BJ)": {"highest_filled": -5.27, "lowest_empty": -3.2}}, "dipole_e_Å": 0.01}, {"state": "the arriving gas", "is": "a molecule of Cl₂", "lengths_Å": {"Cl81–Cl82": 1.99}, "bonded_neighbours_Å": {"Cl81": "Cl82 1.99", "Cl82": "Cl81 1.99"}, "loewdin_charges_e": {"Cl81": 0.05, "Cl82": 0.05, "mean of all atoms": 0.05}, "homo_lumo_gap_eV": {"r²SCAN+rVV10": 3.47, "HSE06-D3(BJ)": 4.75}}, {"state": "the adsorbed complex", "is": "a minimum off the path, the lowest that was found with the gas whole, which may lie at another site", "energy_eV": -0.3, "lengths_Å": {"Cl81–Cl82": 2.06, "Cl82–H76": 2.04, "Cl82–Ge52": 3.24}, "stiff_vibrations_per_cm": [1827, 2166], "bonded_neighbours_Å": {"Ge52": "H76 1.57, Ge44 2.44, Ge45 2.44, Si49 2.45", "H76": "Ge52 1.57", "Cl81": "Cl82 2.06", "Cl82": "Cl81 2.06"}, "loewdin_charges_e": {"Ge52": 0.11, "H76": -0.02, "Cl81": -0.05, "Cl82": 0.02, "mean of all atoms": 0.03}, "gap_eV": {"r²SCAN+rVV10": 1.14, "HSE06-D3(BJ)": 1.73}, "dipole_e_Å": -0.19}, {"state": "the path's start", "is": "a minimum", "energy_eV": -0.25, "lengths_Å": {"Si49–Cl81": 5.23, "Ge52–Cl82": 3.23, "Cl81–Cl82": 2.04, "Si49–Ge52": 2.45}}, {"state": "the saddle", "is": "a saddle", "energy_eV": 0.03, "lengths_Å": {"Si49–Cl81": 4.67, "Ge52–Cl82": 2.73, "Cl81–Cl82": 2.26, "Si49–Ge52": 2.72}, "angles_deg": {"Cl82–Cl81–Si49": 17, "Ge52–Si49–Cl81": 76, "Cl81–Cl82–Ge52": 150, "Si49–Ge52–Cl82": 57}, "imaginary_wavenumber_per_cm": 122, "stiff_vibrations_per_cm": [2070, 2177], "bonded_neighbours_Å": {"Si49": "H73 1.49, Si42 2.37, Ge41 2.43, Cl82 2.59", "Ge52": "H76 1.53, Ge45 2.46, Ge44 2.46, Cl82 2.73", "Cl81": "Cl82 2.26", "Cl82": "Cl81 2.26, Si49 2.59, Ge52 2.73"}, "loewdin_charges_e": {"Si49": 0.26, "Ge52": 0.16, "Cl81": -0.23, "Cl82": -0.02, "mean of all atoms": 0.03}, "gap_eV": {"r²SCAN+rVV10": 0.89, "HSE06-D3(BJ)": 1.28}, "dipole_e_Å": -0.55}, {"state": "the path's end", "is": "a minimum", "energy_eV": -3.28, "lengths_Å": {"Si49–Cl81": 2.06, "Ge52–Cl82": 2.18, "Cl81–Cl82": 3.25, "Si49–Ge52": 4.68}, "stiff_vibrations_per_cm": [2048, 2153], "bonded_neighbours_Å": {"Si49": "H73 1.49, Cl81 2.06, Si42 2.36, Ge41 2.40", "Ge52": "H76 1.54, Cl82 2.18, Ge44 2.42, Ge45 2.43", "Cl81": "Si49 2.06", "Cl82": "Ge52 2.18"}, "loewdin_charges_e": {"Si49": 0.51, "Ge52": 0.39, "Cl81": -0.22, "Cl82": -0.27, "mean of all atoms": 0.03}, "gap_eV": {"r²SCAN+rVV10": 1.72, "HSE06-D3(BJ)": 2.12}, "dipole_e_Å": -0.25}]}, "structures": {"about": "Positions in Å of the reacting groups and the atoms that hold them, with the vacuum along +z. The minima and saddles are r²SCAN+rVV10's. The slab is periodic in its plane, so two bonded atoms may be printed a cell apart.", "the path's start": "Ge41 4.22 4.08 13.94; Si42 7.00 6.84 13.85; Ge44 6.81 1.42 13.92; Ge45 9.64 4.24 13.87; Si49 6.04 5.08 15.11; Ge52 7.75 3.33 15.13; H73 5.70 5.48 16.50; H76 8.13 2.95 16.60; Cl81 9.11 6.22 19.18; Cl82 8.56 4.70 17.94", "the saddle": "Ge41 4.27 4.04 13.92; Si42 7.00 6.85 13.88; Ge44 6.77 1.43 13.87; Ge45 9.64 4.25 13.88; Si49 5.99 5.17 15.21; Ge52 7.85 3.20 15.20; H73 5.18 5.70 16.34; H76 8.35 2.49 16.47; Cl81 8.71 6.23 18.84; Cl82 7.76 5.16 17.10", "the path's end": "Ge41 4.18 4.08 13.99; Si42 6.97 6.90 13.88; Ge44 6.84 1.35 13.91; Ge45 9.70 4.22 13.84; Si49 5.19 5.96 15.10; Ge52 8.47 2.62 15.18; H73 4.13 6.96 14.81; H76 9.44 1.68 15.92; Cl81 5.23 6.05 17.16; Cl82 7.46 3.72 16.77"}, "run_times": ["search for the step's paths with the learned potential PET-MAD and D3(BJ) (82 atoms): 2,688 s on 16 vCPUs (AMD EPYC).", "starts for a second search with the learned potential PET-MAD and D3(BJ) (82 atoms): 191 s on 8 vCPUs (AMD EPYC).", "searches for saddles and their ends with a learned potential, and not DFT (82 atoms): 125 s on one shared H100.", "r²SCAN+rVV10 relaxation, with the learned potential PET-MAD choosing the steps, 7 runs (80 to 82 atoms): 54 to 297 s each on 16 vCPUs (AMD EPYC, AMD EPYC 9755, Intel Xeon).", "r²SCAN+rVV10 single point, with a search for lower electronic states, 10 runs (80 to 82 atoms): 88 to 268 s each on 16 vCPUs (AMD EPYC, AMD EPYC 9755, Intel Xeon, Intel Xeon 6975P-C, Intel Xeon Platinum 8488C).", "r²SCAN+rVV10 relaxation of a molecule in the DFT code, with the learned potential PET-MAD choosing the steps (2 atoms): 10 s on 8 vCPUs (AMD EPYC).", "r²SCAN+rVV10 single point of a molecule in the DFT code, with a search for lower electronic states (2 atoms): 13 s on 8 vCPUs (AMD EPYC).", "r²SCAN+rVV10 search for saddles and their ends in the DFT code, with the learned potential PET-MAD choosing the steps (82 atoms): 1,886 s on 16 vCPUs (AMD EPYC).", "search for the lowest product with the learned potential PET-MAD and D3(BJ) (82 atoms): 138 s on 16 vCPUs (AMD EPYC).", "first guesses at the step's saddles with the learned potential PET-MAD and D3(BJ) (82 atoms): 200 s on 16 vCPUs (AMD EPYC).", "relaxations with a learned potential, and not DFT (82 atoms): 19 s on one shared H100.", "checks of the proposed structures with the learned potential PET-MAD and D3(BJ) (82 atoms): 14 s on 8 vCPUs (AMD EPYC).", "rev-vdW-DF2 single point, with a search for lower electronic states, 2 runs (80 to 82 atoms): 89 to 148 s each on 16 vCPUs (AMD EPYC, AMD EPYC 9755).", "RPBE single point, with a search for lower electronic states, 2 runs (80 to 82 atoms): 61 to 95 s each on 16 vCPUs (AMD EPYC 9755, Intel Xeon).", "HSE06-D3(BJ) single point, with a search for lower electronic states, 2 runs (80 to 82 atoms): 18 to 20 s each on one H100.", "ωB97M-V single point, with a search for lower electronic states (82 atoms): 43 s on one H100.", "rev-vdW-DF2 single point of a molecule in the DFT code, with a search for lower electronic states (2 atoms): 9 s on 8 vCPUs (AMD EPYC).", "RPBE single point of a molecule in the DFT code, with a search for lower electronic states (2 atoms): 5 s on 8 vCPUs (AMD EPYC).", "HSE06-D3(BJ) single point of a molecule in the DFT code, with a search for lower electronic states (2 atoms): 9 s on 8 vCPUs (AMD EPYC).", "rev-vdW-DF2 single points on 3 structures in the DFT code, with a search for lower electronic states (82 atoms): 431 s on 16 vCPUs (AMD EPYC 9755).", "RPBE single points on 3 structures in the DFT code, with a search for lower electronic states (82 atoms): 381 s on 16 vCPUs (AMD EPYC 9755).", "HSE06-D3(BJ) single points on 3 structures in the DFT code, with a search for lower electronic states (82 atoms): 66 s on one H100.", "r²SCAN+rVV10 force constants by finite differences in the DFT code, 4 runs (80 to 82 atoms): 616 to 1,221 s each on 16 vCPUs (AMD EPYC, AMD EPYC 9755, Intel Xeon).", "r²SCAN+rVV10 force constants by finite differences in the DFT code (2 atoms): 23 s on 8 vCPUs (AMD EPYC).", "single points of a molecule or a capped cluster in HSE06-D3(BJ), ωB97M-V, r²SCAN+rVV10, in a triple-zeta basis, in the DFT code, 6 runs (2 to 25 atoms): 3 to 76 s each on 8 vCPUs (AMD EPYC, AMD EPYC 9755)."]}